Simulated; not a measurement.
{"formula": "Nd2Be2SiO7", "space_group": "P-42_1m", "property": "lattice thermal conductivity", "of": {"temperature_K": 600}, "method": {"name": "the phonons' Boltzmann equation with three-phonon, four-phonon and isotope scattering, and wave-like tunnelling between branches, on forces from r²SCAN", "program": "Our DFT code, phono3py 4.13 and FourPhonon 1.3, with our own scripts for the force constants", "known_error": "In our test of r²SCAN near 300 K on 44 crystals that are bonded in three dimensions, it lay typically 13% above single crystals' measured values and 50% above polycrystals', and one in ten was off by a factor of 2."}, "notes": ["The conductivity is a mean over directions, for the perfect lattice as it is at 0 K, whether or not that survives to this temperature.", "The force constants were fitted to the forces in 58 randomly displaced supercells, with Born charges found by perturbation theory in our DFT code with r²SCAN.", "The strongest bonds set the cubic forces' share, which says little of a loosely held atom.", "The carriers' medians are weighted by the heat that each mode carries, and that of the free path needn't be the product of the other two. These medians follow whichever modes still carry the heat, so more scattering can raise them.", "Branches are counted from the lowest at each wavevector.", "The phonons' mesh has 225 wavevectors, and a listed mode's share of the heat is that of all its equivalent wavevectors together. The modes nearest Γ also stand for the longer waves that the mesh misses, so their shares, and those of the lowest frequencies, depend on the mesh.", "Tunnelling between branches is in the conductivity, and is left out of the shares of the heat and of the medians.", "The 4f levels of Nd, which scatter phonons and hold heat in a real crystal, are left out.", "Wavevectors q are in the reciprocal axes of the conventional cell.", "Our tests of these vibrations against measurement had no crystal with a partly filled 4f shell in the core.", "The remaining notes are on the crystal's structure and ground state.", "Nd is calculated as trivalent, with its 4f electrons held in the core, so their moment and levels are left out. Its PAW file is pslibrary's, regenerated with an added f projector that was set by agreement with VASP.", "The gap in r²SCAN is usually too narrow, but the 4f levels that are left out, above all Pr's and Tb's, can really lie inside a wide gap, and make the real one narrower still."], "structure": {"cell": {"a": 7.471, "c": 4.872}, "sites": [["Nd", "4e", 0.1604, 0.6604, 0.494], ["Be", "4e", 0.365, 0.865, 0.0359], ["Si", "2a", 0, 0, 0], ["O", "2c", 0, 0.5, 0.8312], ["O", "4e", 0.3592, 0.8592, 0.7128], ["O", "8f", 0.0766, 0.1641, 0.8103]], "relaxed_in": "r²SCAN", "starting_structure": "a measured one from the Crystallography Open Database"}, "values": {"conductivity_W_per_m_K": 4.4, "conductivity_by_axis_W_per_m_K": {"a": 4.4, "b": 4.4, "c": 4.2}, "isotopically_pure_conductivity_W_per_m_K": 4.4, "conductivity_in_100_nm_grains_W_per_m_K": 3.2, "conductivity_by_axis_within_one_100_nm_grain_W_per_m_K": {"a": 3.5, "b": 3.5, "c": 2.6}, "frequency_below_which_heat_is_carried_in_100_nm_grains_cm-1": {"50%": 77, "90%": 336}, "percent_of_heat_by_the_lowest_three_branches_in_100_nm_grains": 67, "lattice_thermal_diffusivity_mm2_per_s": 1.4, "isochoric_heat_capacity_MJ_per_m3_K": 3.22, "heat_carriers": {"median_free_path_nm": 33, "median_speed_km_per_s": 3.6, "median_lifetime_ps": 8.2, "percent_of_heat_capacity_that_carries_half_the_heat": 0.42}, "frequency_below_which_heat_is_carried_cm-1": {"50%": 65, "90%": 249}, "percent_of_heat_by_frequency_cm-1": {"0 to 50": 28, "50 to 100": 48, "100 to 150": 10, "150 to 200": 3, "200 to 250": 2, "250 to 300": 2, "300 to 350": 1, "350 to 400": 1, "400 to 450": 1, "over 450": 5}, "percent_of_heat_by_branch": {"1": 26, "2": 27, "3": 24, "4": 2, "5": 1, "6": 0, "7 to 72": 20}, "modes_that_carry_the_most_heat": [{"branch": 3, "at": "q = (0, 0, 1/9)", "equivalent_wavevectors": 2, "frequency_cm-1": 53, "speed_km_per_s": 6.8, "lifetime_ps": 35, "percent_of_heat": 9.8}, {"branch": 1, "at": "q = (1/5, 0, 1/9)", "equivalent_wavevectors": 8, "frequency_cm-1": 46, "speed_km_per_s": 3.7, "lifetime_ps": 27, "percent_of_heat": 8.9}, {"branch": 3, "at": "q = (1/5, 0, 0)", "equivalent_wavevectors": 4, "frequency_cm-1": 64, "speed_km_per_s": 6.5, "lifetime_ps": 9.7, "percent_of_heat": 6.1}, {"branch": 2, "at": "q = (1/5, 0, 1/9)", "equivalent_wavevectors": 8, "frequency_cm-1": 47, "speed_km_per_s": 3.9, "lifetime_ps": 14, "percent_of_heat": 4.9}, {"branch": 2, "at": "q = (1/5, 0, 0)", "equivalent_wavevectors": 4, "frequency_cm-1": 37, "speed_km_per_s": 4.0, "lifetime_ps": 19, "percent_of_heat": 4.7}, {"branch": 2, "at": "q = (1/5, 1/5, 1/9)", "equivalent_wavevectors": 8, "frequency_cm-1": 57, "speed_km_per_s": 3.5, "lifetime_ps": 13, "percent_of_heat": 3.5}, {"branch": 3, "at": "q = (1/5, 0, 1/9)", "equivalent_wavevectors": 8, "frequency_cm-1": 78, "speed_km_per_s": 5.3, "lifetime_ps": 4.9, "percent_of_heat": 3.3}, {"branch": 1, "at": "q = (1/5, 0, 0)", "equivalent_wavevectors": 4, "frequency_cm-1": 34, "speed_km_per_s": 3.7, "lifetime_ps": 15, "percent_of_heat": 3.1}], "heat_capacity_weighted_anharmonic_linewidth_percent_of_frequency": 3.6, "cubic_forces_at_classical_thermal_displacements_percent_of_harmonic": 20, "four_phonon_percent_of_heat_carrying_phonons_scattering": 10, "tunnelling_percent_of_conductivity": 18}, "ground_state": {"method": "r²SCAN", "program": "our DFT code", "energy_above_hull_meV_per_atom": 0, "magnetic_order_without_4f_moments": "none"}, "notes_on_the_results": {"notes": ["The conductivity would be 9% higher without four-phonon scattering, and unchanged in the relaxation-time approximation.", "Our own correction for the longest sound waves, which phono3py's mesh samples poorly, gives 16% of the conductivity.", "The grains' walls are taken to scatter every phonon. The conductivity in grains includes 0.79 W/(m K) of tunnelling, which was calculated again with the walls' scattering added to the modes' widths. The values by axis within one grain include tunnelling.", "Tunnelling isn't calculated again for the mean values without four-phonon scattering and with one isotope of each element, but is held at 0.79 W/(m K).", "By the fitted force constants, the lowest optical mode at Γ is 99 cm⁻¹, moving the atoms mostly along c, with 87% of its kinetic energy on Nd and 11% on O; and the lowest mode of the waves that double the cell, at X, is 76 cm⁻¹, moving the atoms mostly along c, with 77% of its kinetic energy on Nd and 17% on O. A mode can be low because its atoms are heavy, so these shares needn't show which atom is held most loosely.", "A separate calculation of its harmonic spectrum, by frozen waves, found no imaginary mode at its own wavevectors."]}, "run_times": {"this_property": ["Drawing of randomly displaced supercells: 3 s on 4 vCPUs (AMD EPYC).", "Our DFT code, r²SCAN single point, 60 runs: from 11 s (72 atoms, 2×2×2 k-mesh) to 30 s (120 atoms, 2×2×2 k-mesh) on 16 vCPUs, summing to 17 min.", "Our DFT code, r²SCAN single point, 2 runs (72 atoms, 4 k-points): 22 s each on 4 vCPUs (AMD EPYC).", "Our DFT code, r²SCAN DFPT permittivity and Born charges with their ground state (24 atoms, 45 k-points, 96-point k-mesh for the field's response in a reduced basis): 80 s on 16 vCPUs (AMD EPYC).", "phono3py and FourPhonon, phonon Boltzmann transport with three-phonon scattering and randomly sampled four-phonon processes, after a fit of force constants to given forces (24 atoms, 225 three-phonon q-points): 4.9 min on 16 vCPUs (Intel Xeon).", "Together these used 6.3 vCPU-hours."]}}